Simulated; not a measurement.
{"formula": "C2H16N2Na4O16P4Zn", "space_group": "P-1", "property": "orbital make-up of the electronic states", "method": {"name": "r²SCAN+rVV10, with Löwdin's projections of the states", "program": "our DFT code", "known_error": "In our tests on 61 crystals, our DFT code and VASP agreed within 0.05 eV on a centre and 1 point on a share nine times in ten, but another choice of orbitals often changes a share by 10 to 60% of itself, and typically moves a centre by 0.1 eV, or by 0.3 for an early metal's d and 0.7 for a metal's p."}, "notes": ["Our DFT code projects the states on free atoms' orbitals, made orthogonal by Löwdin's method, and our own script averages over energy, so counts and shares are approximate.", "A shell's centre is the mean energy of the middle 80% of its filled states, over all its element's atoms, and its marks are the means around their 10% and 90% points. Its count includes its share of the bonds, so a formally empty shell has one too.", "What a shell has below the lowest energy that is counted, as in the 2s bands of N, O and F, is left out, so its count can be short.", "In our tests against measurement (in arXiv:1505.05245 and arXiv:2007.11150), r²SCAN put the d states of Zn and Cd 1.6 to 3.2 eV too high.", "Energies are from the valence-band top, and states are counted down to −12 eV, or −17 for Zn 3d. A shell may have gaps between its marks, so its centre is a mean and needn't be a level. Weight in a distant band can pull a mark far out, and the centre too.", "The shares of the highest filled and the lowest empty state are means over any states that are degenerate with them. Those within 0.3 eV can differ, since a flatter band nearby can outweigh that state.", "The remaining notes are on the crystal's structure and ground state.", "The gap in r²SCAN+rVV10 is typically 20 to 30% too narrow, by our tests."], "caution": "Some of these results are doubtful; see the notes after them.", "values": {"filled_shells": {"Zn 3d": {"electrons_per_atom": 10.0, "centre_eV": -3.62, "lower_mark_eV": -5.0, "upper_mark_eV": -1.7}, "C 2p": {"electrons_per_atom": 3.2, "centre_eV": -4.46, "lower_mark_eV": -8.2, "upper_mark_eV": -0.5}, "P 3p": {"electrons_per_atom": 1.2, "centre_eV": -4.58, "lower_mark_eV": -6.9, "upper_mark_eV": -2.5}, "O 2p": {"electrons_per_atom": 5.1, "centre_eV": -2.62, "lower_mark_eV": -6.4, "upper_mark_eV": -0.5}, "N 2p": {"electrons_per_atom": 3.8, "centre_eV": -6.57, "lower_mark_eV": -8.4, "upper_mark_eV": -2.4}, "H 1s": {"electrons_per_atom": 0.4, "centre_eV": -6.42, "lower_mark_eV": -8.2, "upper_mark_eV": -3.2}}, "shares_within_0.3_eV_of_the_valence_band_top_percent": {"O 2p": 80, "C 2p": 8, "Zn 3d": 5, "N 2p": 3, "H 1s": 1, "the rest": 3}, "shares_within_0.3_eV_of_the_conduction_band_bottom_percent": {"H 1s": 12, "O 2p": 4, "P 3p": 3, "C 2p": 2, "the rest": 79}, "shares_of_the_highest_filled_state_percent": {"O 2p": 90, "Zn 3d": 8, "N 2p": 1, "the rest": 1}, "shares_of_the_lowest_empty_state_percent": {"H 1s": 11, "P 3p": 3, "O 2p": 2, "C 2p": 2, "the rest": 81}}, "structure": {"cell": {"a": 5.499, "b": 6.095, "c": 12.282, "alpha": 92.63, "beta": 93.39, "gamma": 93.92}, "sites": [["Na", "2i", 0.0096, 0.5886, 0.8117], ["Na", "2i", 0.3923, 0.4018, 0.3876], ["Zn", "1a", 0, 0, 0], ["C", "2i", 0.4593, 0.9422, 0.2091], ["P", "2i", 0.1478, 0.8958, 0.2518], ["P", "2i", 0.4992, 0.1976, 0.1377], ["O", "2i", 0.0083, 0.8189, 0.1422], ["O", "2i", 0.0797, 0.1125, 0.3033], ["O", "2i", 0.1396, 0.7027, 0.3279], ["O", "2i", 0.2587, 0.2351, 0.0741], ["O", "2i", 0.2808, 0.8484, 0.5482], ["O", "2i", 0.2929, 0.3106, 0.5603], ["O", "2i", 0.2876, 0.821, 0.9365], ["O", "2i", 0.4358, 0.6248, 0.7721], ["N", "2i", 0.484, 0.2466, 0.8623], ["H", "2i", 0.1471, 0.3243, 0.6014], ["H", "2i", 0.1391, 0.8436, 0.5933], ["H", "2i", 0.2199, 0.8061, 0.4732], ["H", "2i", 0.3066, 0.1511, 0.5516], ["H", "2i", 0.3027, 0.2249, 0.8806], ["H", "2i", 0.407, 0.7442, 0.0658], ["H", "2i", 0.41, 0.0444, 0.7202], ["H", "2i", 0.5045, 0.6048, 0.1778]], "relaxed_in": "r²SCAN+rVV10", "starting_structure": "a measured one from the Crystallography Open Database"}, "ground_state": {"method": "r²SCAN+rVV10", "program": "our DFT code", "energy_above_hull_meV_per_atom": 81, "magnetic_order": "none"}, "notes_on_the_results": {"notes": ["The rest of the states lies in shells that aren't named, such as most elements' outer s, or in no orbital, as between the atoms. At the conduction-band bottom it is so large that the named shells are a poor description. Most metals' empty p shells aren't projected on, so their neighbours' counts and shares take in part of that weight."]}, "run_times": {"this_property": ["Our DFT code, r²SCAN+rVV10 single point with density of states (45 atoms, 60 k-points, 450-point k-mesh for the density of states): 1.7 min on 16 vCPUs (AMD EPYC)."]}}